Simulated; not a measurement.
{"formula": "WO3", "space_group": "P2_12_12_1", "property": "relaxed structure and formation energy", "method": {"name": "r²SCAN", "program": "our DFT code", "known_error": "On oxides and halides in our tests, it missed measured formation enthalpies by 0.07 eV per atom and volumes by 1% on average. Its competing phases and elements may have used any of our builds. Put on one zero, their energies agreed within 0.13 meV per atom in nine of ten, but about one magnetic run in fifty ended in another state."}, "notes": ["The values with spin–orbit coupling rest on a further run, with no atom moved. All the others leave it out. In our tests on six compounds, our DFT code and VASP differed by 0.01 eV per atom on average in the coupling's effect on the formation energy.", "The hull is built from a list of measured and predicted phases of these elements, in the same method. Most of those were relaxed by a learned potential and then loosely by DFT, which in a few left the potential's cell as it was.", "In our tests the cohesive energies of 22 transition metals missed by 0.4 eV per atom on average, and a compound carries its elements' errors in proportion.", "A label such as O1 counts that element's sites, in the structure's order.", "The formation energy is relative to bcc W and O₂ molecules.", "The relaxed crystal is itself among the listed phases, one from the Materials Project.", "The gap in r²SCAN is typically 20 to 30% too narrow, by our tests."], "values": {"formation_energy_eV_per_atom": -2.313, "energy_above_hull_meV_per_atom": 0, "cohesive_energy_eV_per_atom": 6.44, "band_gap_eV": 2.23, "gap_is_direct": true, "least_direct_gap_eV": 2.23, "density_g_per_cm3": 7.24, "volume_Å3_per_atom": 13.28, "magnetic_order": "none", "formation_energy_with_spin_orbit_eV_per_atom": -2.298, "band_gap_with_spin_orbit_eV": 2.18, "least_direct_gap_with_spin_orbit_eV": 2.18, "dimensions_of_bonding": 3, "is_polar": false, "nearest_neighbours_Å": {"W–O": 1.75}, "neighbours": {"W": "6 O at 1.75 to 2.18 Å [WO₆ octahedron, uneven bonds, angles 79 to 100°]", "O1": "2 W at 1.82 and 1.99 Å (155° apart)", "O2": "2 W at 1.82 and 2.00 Å (162° apart)", "O3": "2 W at 1.75 and 2.18 Å (159° apart)"}, "shortest_distances_of_other_pairs_Å": {"W–W": 3.73}, "lowest_mixture_of_other_formulas": [{"formula": "W25O73", "space_group": "P2/c", "share_of_atoms": 0.98, "formation_energy_eV_per_atom": -2.31, "structure_is_from": "the Materials Project"}, {"formula": "O2", "space_group": "C2/m", "share_of_atoms": 0.02, "formation_energy_eV_per_atom": -0.028, "structure_is_from": "the Materials Project"}], "energy_above_that_mixture_meV_per_atom": -48}, "measured": ["Measured on WO3 (monoclinic, P21/c): band gap 2.8 eV.", "Measured on WO3 (phase not stated): band gap 2.7 eV (indirect, approximate).", "Measured on WO3 (P21/c): cohesive energy 2439.8 kJ/mol (standard enthalpy of atomisation at 298 K).", "Measured on WO3 (P21/c): cohesive energy 2439.8 kJ/mol (atomisation enthalpy at 298 K).", "Measured on WO3 (P21/c): cohesive energy 2439.8 kJ/mol, or 6.3217 eV per atom (enthalpy of atomisation at 298.15 K).", "Measured on WO3 (P21/c): density 7.16 g/cm³ (crystalline, approximate).", "Measured on WO3 (P21/c): density 7.16 g/cm³ (specific gravity).", "Measured on WO3 (monoclinic, P21/c): density 7.2 g/cm³.", "Measured on WO3 (monoclinic, P21/c): formation enthalpy -842.7 kJ/mol (298 K).", "Measured on WO3 (P21/c): formation enthalpy -843.4 kJ/mol.", "Measured on WO3 (P21/c): formation enthalpy -201.45 kcal/mol (298 K, yellow form).", "Measured on WO3 (P21/c): smallest direct gap 3.5 eV (direct optical gap, photoelectrochemical).", "Measured on WO3 (P21/c): volume 13.22 Å³/atom (diffraction).", "Measured on WO3 (P21/c): volume 13.24 Å³/atom (diffraction)."], "structure": {"cell": {"a": 5.196, "b": 5.287, "c": 7.736}, "sites": [["W", "4a", 0.2348, 0.0028, 0.0361], ["O", "4a", 0.0364, 0.2873, 0.0329], ["O", "4a", 0.0306, 0.2789, 0.467], ["O", "4a", 0.1845, 0.0078, 0.7559]], "relaxed_in": "r²SCAN", "before_relaxation": {"source": "a calculated one from the Alexandria database", "space_group": "P2_12_12_1", "cell": {"a": 5.426, "b": 5.45, "c": 7.74}, "sites": [["W", "4a", 0.2385, 0.0004, 0.0169], ["O", "4a", 0.0071, 0.2594, 0.0186], ["O", "4a", 0.0088, 0.2565, 0.4814], ["O", "4a", 0.2134, 0.0011, 0.7534]]}}, "notes_on_the_results": {"notes": ["DFT reaches this structure both by itself and after a learned potential has taken the relaxation's first steps. No distortion of lower symmetry was looked for, except any that an order of spins or orbitals brings, so the crystal may be unstable against one.", "Through its 6 O, W shares corners with 6 W (W–O–W 155 to 162°).", "The strongest bonds, judged by their lengths, form a three-dimensional network, which would be layers without the W–O bonds of 2.18 Å or more.", "Another structure of this formula, a measured one (COD 2106293) in space group P-1, is level with the crystal, and has nearly the same volume.", "No moments survive from a start with parallel spins.", "The band gap is direct, at a point near k = (0, 0, 0.17). The conduction bands are as low at Γ, to within 0.01 eV. Here k is in the reciprocal axes of the conventional cell."]}, "run_times": {"relaxation_and_ground_state": ["The learned potential PET-MAD, first guess at the structure, which DFT may not use (16 atoms): 14 s on 4 vCPUs (Intel Xeon).", "Our DFT code, r²SCAN single point, 4 runs (16 atoms): from 11 s (36 k-points) to 21 s (54 k-points, spin-polarised) on 4 vCPUs (AMD EPYC), summing to 71 s.", "Our DFT code, r²SCAN relaxation, 2 runs (16 atoms): 21 s (36 k-points, 7 steps) and 33 s (54 k-points, 9 steps) on 4 vCPUs (AMD EPYC).", "Our DFT code, r²SCAN single point with band energies (16 atoms, 54 k-points, bands at 72 k-points): 10 s on 16 vCPUs (AMD EPYC).", "Our DFT code, r²SCAN single point with band energies (16 atoms, 54 k-points, bands at 22 k-points): 16 s on 4 vCPUs (AMD EPYC).", "Our DFT code, r²SCAN+SOC single point with band energies (16 atoms, 36 k-points, bands at 15 k-points): 13 s on 16 vCPUs (AMD EPYC).", "Together these used 16 vCPU-minutes."]}}